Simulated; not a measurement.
{"formula": "La3RhPt", "space_group": "P2_1/m", "property": "plasma frequency and Fermi velocity", "method": {"name": "r²SCAN", "program": "The DFT code and BoltzTraP2 26.3.1", "known_error": "In our tests on 28 metals, its plasma frequencies missed the measured ones by 13% in the median and were mostly too high, most of all in the magnets Fe and FeSn, at 1.7 and 2.6 times the measured."}, "notes": ["BoltzTraP2 interpolated the bands from 1445 irreducible k-points. The sums over the Fermi surface are at 300 K, without spin–orbit coupling. The plasma frequency is Drude's, unscreened. All electrons are taken to have one mean free path λ, which isn't calculated. Correlations that make electrons heavier are left out."], "structure": {"cell": {"a": 8.637, "b": 4.015, "c": 8.724, "beta": 103.27}, "sites": [["La", "2e", 0.0083, 0.25, 0.2129], ["La", "2e", 0.6374, 0.25, 0.8954], ["La", "2e", 0.6757, 0.25, 0.4232], ["Rh", "2e", 0.3272, 0.25, 0.3327], ["Pt", "2e", 0.2667, 0.25, 0.8313]], "relaxed_in": "r²SCAN", "starting_structure": "a calculated one from the Alexandria database"}, "values": {"plasma_frequency_eV": 2.54, "rms_fermi_velocity_1e5_m_per_s": 3.1, "resistivity_times_mean_free_path_1e-16_ohm_m2": 25.0, "lowest_plasma_frequency_eV": 2.04, "highest_plasma_frequency_eV": 2.87, "resistivity_times_mean_free_path_along_best_axis_1e-16_ohm_m2": 19.1, "resistivity_times_mean_free_path_along_worst_axis_1e-16_ohm_m2": 37.1}, "ground_state": {"method": "r²SCAN", "program": "dft", "energy_above_hull_meV_per_atom": 39, "magnetic_order": "none"}, "notes_on_the_results": {"notes": ["The plasma frequency is 2.87 eV at 4° from [10−1], 2.64 along b and 2.04 at 5° from [101], with a root mean square of 2.54. On their own k-mesh, these sums have 0.76 states per eV and atom at the Fermi level.", "The resistivity times λ is 19.1 × 10⁻¹⁶ Ω m² at 2° from [10−1], 24.6 along b and 37.1 at 2° from [101], with a harmonic mean of 25.0."]}, "run_times": {"this_property": ["r²SCAN single point with band energies, 8 runs (10 atoms, 150 k-points): from 16 s (bands at 77 k-points) to 42 s (bands at 722 k-points) on 16 vCPUs (AMD EPYC), summing to 3.7 min.", "BoltzTraP2, band interpolation and Boltzmann transport, 4 runs (10 atoms, 7 bands): from 3 s (77 irreducible k-points) to 9 s (1,445 irreducible k-points) on 4 vCPUs (AMD EPYC), summing to 19 s.", "Together these used 60 vCPU-minutes."]}}